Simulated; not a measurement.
{"material": "amorphous La₀.₆Al₀.₄O₁.₅ on InGaSb₂", "family": "amorphous insulators on silicon, germanium and other cubic channels", "design": {"channel": "InGaSb2", "host": "La", "guest": "Al", "share": 0.4, "nitrogen": 0}, "what": "one cell of amorphous La₀.₆Al₀.₄O₁.₅", "formula": "Al16La24O60", "method": "Quenched from the melt with the learned potential PET-MAD, which also gave the vibrations, and relaxed with its cell in r²SCAN (our DFT code). The gap with vibrations is from one snapshot, so its difference from the gap at rest is noisy. A gap is at Γ. It passes over one filled level for every 20 anions, and up to as many empty ones that are spread over fewer than ten atoms. The optical permittivity is from r²SCAN in VASP.", "check_against_measurements": {"summary": "This method failed its check, against internal photoemission from one group on 12 channels and photoemission from seven groups on silicon. Between channels, a change in the insulator's conduction edge over the channel's valence edge was 0.68 eV off (root mean square), where 0.5 was allowed and predicting no change gives 0.70. A change of insulator was 0.69 eV off for electrons, against 0.64, and 0.87 for holes, against 0.92. Without silica, both were about twice as far off as predicting no change. Against internal photoemission, the conduction edges of insulators other than silica lay 0.5 eV too low on silicon, on average, and 0.5 eV too high on germanium. Barriers for holes were 0.7 eV too high on average, and Al₂O₃'s and HfO₂'s on silicon 0.9 to 2.3 eV too high. Nine of the alloy channels weren't compared, SiGe among them. The channel's gap, which the barrier for electrons subtracts, is unchecked, as are the density, the permittivity and the bonds.", "properties": {}}, "caveats": ["By our own rule, a cell is partly crystallised if its cations' strongest Bragg peak is over half a perfect crystal's. Glassy ones have 0.15 to 0.4 of it, and some lie between.", "The hybrid's gaps of these glasses can miss those of real films by about 2 eV either way. Silica's is 9.9 eV against a measured 8.9 (Afanas'ev and Stesmans, 2000)."], "quench_ps": 14.7, "partly_crystallised": false, "density_g_cm3": 5.241, "optical_permittivity_zz": 3.687, "gap_ev": {"r2scan": 3.877, "hse06": 4.93, "dielectric_dependent_pbe0": 5.864, "dielectric_dependent_pbe0_with_vibrations": 5.697}, "cations": {"Al": {"anions_around": 4.125, "median_bond_angstrom": 1.766}, "La": {"anions_around": 6.75, "median_bond_angstrom": 2.491}}, "largest_force_left_ev_angstrom": 0.048, "structure_from_learned_potential": {"lattice_angstrom": [[11.471, 0.0, 0.0], [0.0, 11.471, 0.0], [0.0, 0.0, 11.471]], "sites_fractional": [["Al", 0.9549, 0.074, 0.2807], ["O", 0.5909, 0.37, 0.9299], ["O", 0.3581, 0.9396, 0.683], ["La", 0.6602, 0.0528, 0.8156], ["Al", 0.1047, 0.5666, 0.4421], ["La", 0.9571, 0.3376, 0.2356], ["La", 0.4511, 0.4847, 0.4667], ["La", 0.917, 0.6691, 0.6814], ["O", 0.2651, 0.3792, 0.1376], ["O", 0.598, 0.739, 0.1608], ["O", 0.1023, 0.8247, 0.062], ["La", 0.7592, 0.7748, 0.9305], ["O", 0.0635, 0.303, 0.031], ["La", 0.271, 0.7432, 0.6576], ["O", 0.3886, 0.1042, 0.4895], ["La", 0.391, 0.7766, 0.3574], ["La", 0.2301, 0.0095, 0.1483], ["O", 0.817, 0.8868, 0.7581], ["Al", 0.726, 0.3137, 0.9909], ["La", 0.9482, 0.508, 0.9522], ["O", 0.1658, 0.5815, 0.5817], ["O", 0.1823, 0.0864, 0.6072], ["La", 0.9578, 0.1654, 0.9379], ["O", 0.0575, 0.1798, 0.3182], ["La", 0.7182, 0.8348, 0.2925], ["Al", 0.8913, 0.626, 0.19], ["O", 0.572, 0.4314, 0.6501], ["O", 0.9654, 0.7186, 0.8796], ["La", 0.7835, 0.1095, 0.5213], ["Al", 0.7522, 0.0378, 0.0922], ["Al", 0.0833, 0.8126, 0.912], ["O", 0.3371, 0.5692, 0.7743], ["La", 0.044, 0.8383, 0.4229], ["O", 0.6168, 0.2301, 0.4598], ["Al", 0.2747, 0.6146, 0.9069], ["Al", 0.2043, 0.3581, 0.0003], ["O", 0.8099, 0.6287, 0.0609], ["Al", 0.9603, 0.9387, 0.7282], ["O", 0.3847, 0.3419, 0.3453], ["O", 0.564, 0.7595, 0.8308], ["Al", 0.811, 0.5917, 0.441], ["O", 0.7523, 0.5848, 0.7937], ["O", 0.5594, 0.8863, 0.4081], ["O", 0.8934, 0.1241, 0.1479], ["O", 0.1259, 0.4417, 0.3586], ["La", 0.7904, 0.3962, 0.6977], ["La", 0.5422, 0.5515, 0.8062], ["O", 0.8546, 0.9129, 0.0748], ["O", 0.3177, 0.153, 0.246], ["O", 0.0651, 0.2971, 0.5827], ["O", 0.2069, 0.743, 0.8563], ["O", 0.9828, 0.4925, 0.7487], ["La", 0.1779, 0.4203, 0.71], ["O", 0.932, 0.7622, 0.2445], ["O", 0.0281, 0.8382, 0.6323], ["La", 0.5982, 0.8174, 0.609], ["Al", 0.2985, 0.0015, 0.5555], ["O", 0.053, 0.954, 0.8529], ["O", 0.881, 0.9864, 0.3868], ["O", 0.1095, 0.2085, 0.8037], ["O", 0.317, 0.2945, 0.918], ["O", 0.3719, 0.6399, 0.02], ["O", 0.0524, 0.9574, 0.2417], ["O", 0.4084, 0.5907, 0.2892], ["O", 0.6285, 0.0121, 0.6171], ["O", 0.4819, 0.2591, 0.1061], ["La", 0.4703, 0.8338, 0.0233], ["O", 0.0083, 0.5354, 0.158], ["Al", 0.7069, 0.3472, 0.4065], ["Al", 0.9813, 0.8634, 0.1427], ["O", 0.7385, 0.1577, 0.9867], ["Al", 0.3701, 0.2916, 0.2037], ["O", 0.8253, 0.2591, 0.3682], ["Al", 0.0667, 0.1691, 0.6606], ["O", 0.6478, 0.9477, 0.992], ["O", 0.7716, 0.389, 0.1141], ["O", 0.3891, 0.9148, 0.2091], ["La", 0.5032, 0.2325, 0.6278], ["O", 0.4852, 0.161, 0.8411], ["O", 0.9615, 0.6219, 0.4656], ["La", 0.6153, 0.5327, 0.1692], ["O", 0.7498, 0.7156, 0.5084], ["O", 0.3315, 0.3465, 0.5895], ["O", 0.674, 0.0216, 0.2234], ["O", 0.1742, 0.5014, 0.945], ["La", 0.2153, 0.2537, 0.4321], ["O", 0.608, 0.44, 0.339], ["O", 0.9403, 0.083, 0.6751], ["Al", 0.469, 0.2702, 0.9534], ["O", 0.4403, 0.6939, 0.549], ["O", 0.7828, 0.5936, 0.2917], ["La", 0.2826, 0.0799, 0.8207], ["O", 0.1702, 0.6824, 0.3572], ["O", 0.7806, 0.4537, 0.4982], ["O", 0.7143, 0.2147, 0.696], ["La", 0.5061, 0.0828, 0.3219], ["O", 0.32, 0.9747, 0.9755], ["O", 0.846, 0.3346, 0.8923], ["La", 0.2237, 0.5689, 0.1929], ["O", 0.246, 0.8841, 0.4728]]}, "structure_after_r2scan": {"lattice_angstrom": [[11.074, 0.157, -0.039], [0.157, 11.598, -0.17], [-0.039, -0.17, 11.661]], "sites_fractional": [["Al", 0.9389, 0.0903, 0.2829], ["O", 0.5907, 0.3814, 0.9295], ["O", 0.3435, 0.9485, 0.6853], ["La", 0.6707, 0.0566, 0.8096], ["Al", 0.1066, 0.5655, 0.4496], ["La", 0.9743, 0.3434, 0.2276], ["La", 0.4754, 0.4881, 0.4576], ["La", 0.9232, 0.6619, 0.6827], ["O", 0.2621, 0.3914, 0.1466], ["O", 0.597, 0.7481, 0.1337], ["O", 0.1089, 0.8164, 0.073], ["La", 0.755, 0.7713, 0.9333], ["O", 0.0688, 0.3057, 0.03], ["La", 0.271, 0.7452, 0.6621], ["O", 0.3825, 0.1019, 0.493], ["La", 0.3928, 0.7806, 0.3599], ["La", 0.2166, 0.0318, 0.1614], ["O", 0.8102, 0.8645, 0.7546], ["Al", 0.73, 0.3165, 0.9824], ["La", 0.9378, 0.5074, 0.9504], ["O", 0.1615, 0.5834, 0.5921], ["O", 0.1583, 0.0951, 0.5857], ["La", 0.9634, 0.1647, 0.9363], ["O", 0.0729, 0.1766, 0.2959], ["La", 0.7189, 0.838, 0.2668], ["Al", 0.892, 0.6265, 0.1973], ["O", 0.5766, 0.4323, 0.6376], ["O", 0.9727, 0.7155, 0.8827], ["La", 0.7953, 0.113, 0.5287], ["Al", 0.7521, 0.038, 0.0837], ["Al", 0.0875, 0.8109, 0.9244], ["O", 0.3388, 0.5663, 0.7832], ["La", 0.0411, 0.8405, 0.4268], ["O", 0.6258, 0.227, 0.4525], ["Al", 0.279, 0.6196, 0.9136], ["Al", 0.2065, 0.3719, 0.0075], ["O", 0.8105, 0.6324, 0.0692], ["Al", 0.9566, 0.9232, 0.7429], ["O", 0.3789, 0.3552, 0.352], ["O", 0.5572, 0.7575, 0.8231], ["Al", 0.8088, 0.5796, 0.441], ["O", 0.7655, 0.5783, 0.8111], ["O", 0.5701, 0.8796, 0.4041], ["O", 0.9022, 0.108, 0.1322], ["O", 0.11, 0.4304, 0.3804], ["La", 0.8095, 0.3844, 0.6789], ["La", 0.5562, 0.5516, 0.7962], ["O", 0.8455, 0.8985, 0.0873], ["O", 0.332, 0.1664, 0.2491], ["O", 0.9548, 0.2554, 0.5843], ["O", 0.2224, 0.7536, 0.8658], ["O", 0.9923, 0.4832, 0.7472], ["La", 0.1926, 0.424, 0.7245], ["O", 0.9382, 0.7607, 0.2508], ["O", 0.036, 0.8332, 0.6418], ["La", 0.6046, 0.8174, 0.6126], ["Al", 0.2858, 0.0059, 0.5569], ["O", 0.0435, 0.9483, 0.8705], ["O", 0.8785, 0.9897, 0.3887], ["O", 0.1091, 0.2145, 0.7901], ["O", 0.3151, 0.3114, 0.9144], ["O", 0.3722, 0.6444, 0.0315], ["O", 0.049, 0.9581, 0.2522], ["O", 0.4302, 0.596, 0.2838], ["O", 0.631, 0.014, 0.6168], ["O", 0.4833, 0.2809, 0.1014], ["La", 0.4562, 0.8441, 0.0199], ["O", 0.0148, 0.5358, 0.1655], ["Al", 0.7189, 0.3252, 0.3792], ["Al", 0.9841, 0.8622, 0.1523], ["O", 0.7382, 0.162, 0.9848], ["Al", 0.3771, 0.3048, 0.2089], ["O", 0.8354, 0.2249, 0.334], ["Al", 0.0404, 0.1606, 0.6638], ["O", 0.6475, 0.9546, 0.9804], ["O", 0.7874, 0.3943, 0.1002], ["O", 0.3796, 0.9186, 0.2138], ["La", 0.5068, 0.234, 0.6247], ["O", 0.4865, 0.1708, 0.8392], ["O", 0.9587, 0.6275, 0.4656], ["La", 0.6112, 0.5339, 0.158], ["O", 0.7388, 0.6705, 0.5461], ["O", 0.3214, 0.34, 0.5942], ["O", 0.669, 0.026, 0.2116], ["O", 0.1736, 0.5132, 0.9546], ["La", 0.2171, 0.2537, 0.431], ["O", 0.6166, 0.4177, 0.3104], ["O", 0.9253, 0.0666, 0.708], ["Al", 0.4703, 0.2824, 0.9513], ["O", 0.4414, 0.6948, 0.5481], ["O", 0.7736, 0.6066, 0.2962], ["La", 0.2862, 0.0904, 0.8241], ["O", 0.1794, 0.6726, 0.3669], ["O", 0.7941, 0.4322, 0.4666], ["O", 0.708, 0.2199, 0.697], ["La", 0.5088, 0.0762, 0.3285], ["O", 0.307, 0.001, 0.9844], ["O", 0.8483, 0.3294, 0.8808], ["La", 0.229, 0.5875, 0.1872], ["O", 0.2436, 0.8838, 0.4758]]}, "run_times": ["r²SCAN and HSE06 on the channel's crystal in our DFT code (8 atoms): 296 s on 16 vCPUs (Intel Xeon).", "melt, quench and vibrations of the glass with PET-MAD, 6 runs (100 atoms): 806 to 864 s each on 4 vCPUs (Intel Xeon).", "r²SCAN relaxation of the glass in our DFT code, 6 runs (100 atoms): 93 to 363 s each on 16 vCPUs (AMD EPYC, Intel Xeon).", "levels of the glass in our DFT code, once with HSE06 and twice with dielectric-dependent PBE0, 6 runs (100 atoms): 216 to 385 s each on 16 vCPUs (AMD EPYC).", "melt and quench of the insulator on the channel with PET-MAD, 10 runs (265 atoms): 784 to 1,376 s each on 16 vCPUs (AMD EPYC, Intel Xeon).", "r²SCAN relaxation of the stack in our DFT code, 10 runs (265 atoms): 485 to 908 s each on 16 vCPUs (AMD EPYC, Intel Xeon)."]}